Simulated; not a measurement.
{"fragment": "MoBr4", "formula": "MoBr4", "covered_by": "N*, 9 in the cell, or 8.0 a nm²", "face": "Mo(110)", "about": "Part of a network of reactions for the thermal atomic layer deposition of Mo on itself. The slab was cut from the crystal at rev-vdW-DF2's lattice (a = 3.149 Å), and is 6.7 Å thick, with its lowest 50% of atoms held. In rev-vdW-DF2's tests of this slab with Cl, CO and an adatom, a finer k-mesh than the energies' moved an energy of adsorption by up to 0.03 eV (1.5%), a wider cell (where the site was the same) by 0.02 eV (0.8%), and more held layers by 0.02 eV (0.9%), where the percentages are of those energies' mean size. ", "method": "Plane-wave PAW DFT in our DFT code. rev-vdW-DF2 made the structures and vibrations, from starts that learned potentials proposed, and r²SCAN+rVV10, optB88-vdW and RPBE are single points on those structures. optB88-vdW is close kin to rev-vdW-DF2, so their agreement shows little. RPBE has no dispersion, so it binds large fragments too weakly, to the slab and to each other. A star marks what is adsorbed. Energies are electronic, with no zero-point energy unless they say so. PET-MAD ran with D3 dispersion. The slab is Mo64, with its lowest 32 atoms held, in a cell of 1.12 nm² by 25 Å, with a dipole correction. Its k-mesh is 2×2 shifted for structures and 3×3 for energies, which are extrapolated from a Gaussian smearing of 0.2 eV. Each energy had a search for lower electronic states. rev-vdW-DF2's also tested for a magnet, and the other methods have spin only where it found one. In a bond or a structure the slab's atoms are marked (s) and the layer's (l), and z is from the slab's highest atom under the layer alone. Atoms count as bonded within 1.22 times the sum of their covalent radii plus 0.1 Å, and hollows of different stacking aren't told apart. Wavenumbers are with the slab held still, so by the reduced mass the stretch of a bond to one of its atoms is too low, by up to about half where that atom is much the lighter. The layer is held still too, so the stretch of a heavy atom's bond to one of its light atoms can be several times too low. The layer's copies are spectators, and whatever the equation names is added to them. Every structure has that same count, which stay whole on the slab but are arranged anew, and its energy is taken against the layer alone, as its own search arranged it, which needn't be the lowest way. What is added can squeeze the spectators into the rest of a small cell, which can cost more than on a wide face at this coverage. Only a metal atom that is added, bare or in a complex, may bond to spectators, and not if one of its ligands is their like. Any other bond to one counts as another species, and so as another step. Whether such a layer would form, or last at a process's temperature, isn't tested here.", "the_layer_alone_in_rev-vdW-DF2": {"copies_by_their_bonds": {"N to 3 Mo": 6, "N to 4 Mo": 3}}, "known_errors": ["Against 9 binding energies of H, O and small molecules on Ru, Rh and Ir, derived from measurements, the mean absolute error was 0.33 eV (29% of the mean size) in rev-vdW-DF2, 0.49 (43%) in r²SCAN+rVV10, 0.33 (29%) in optB88-vdW and 0.29 (25%) in RPBE. In rev-vdW-DF2, all of them were too strong. RPBE's error is mostly that of NH₃ and two alkanes, which it binds too weakly or not at all. In rev-vdW-DF2, 7 differences between them of over 0.2 eV (0.61 on average) were 25% off, and 100% had the right sign. So rev-vdW-DF2 missed our pass mark (0.2 eV and 25%, with differences under 50% off and 85% right in sign). Trends between faces are barely tested. No measured case had a halogen, a precursor or a large ligand, or was on Mo or a compound.", "In all 26 whole reactions that were checked against tabulated enthalpies (of metal halides, carbonyls and RuO₄), all four methods put the way from the gaseous precursor to the film too far uphill, by a mean 1.6 to 1.9 eV a molecule (47% to 57% of the mean size). Their spread doesn't show this error, and how it's shared among the steps is unknown.", "That check is of clean faces. Among spectators only two values were checked, water's binding among O on Ru and CO's barrier to burning among O on Rh (with 0.44 of a layer, against the measured 0.5), and the mean absolute error was 0.18 eV (20% of the mean size) in rev-vdW-DF2, 0.33 (37%) in r²SCAN+rVV10, 0.18 (21%) in optB88-vdW and 0.27 (30%) in RPBE. These are too few for a pass.", "A lower arrangement may exist. A fragment that is no step's reactant has seldom had such a start.", "Of 161 random states and tops on covered faces, a search twice as long from another seed found one lower by over 0.1 eV for 29 (18%), by 1.12 eV at most, and only a higher one for 25. It found one for 1 of the 2 that had none.", "In 14 random cases with no spin in the narrower cells, VASP's r²SCAN+rVV10 gave the saddles' heights over their two ends within 0.008 eV of this program's on average (1.0% of their mean size), and 0.04 eV at worst."], "search": "The learned potential PET-MAD relaxed 56 starts, and then 32 changes to the lowest. The starts brought the free molecule down onto the layer or into a hole in it, or took its poses from the clean face, so a lower form may lie behind a barrier. One more had DFT's state on the clean face, held while the spectators settled. Some were set aside, as it broke up (7 starts). Another learned potential relaxed the lowest again. DFT relaxed 8 of the proposed structures. The given state is from one that was taken from the path of a step.", "reaction": "MoBr4(g) → MoBr4*", "its_energy_eV": {"covered": {"rev-vdW-DF2": -3.57, "r²SCAN+rVV10": -3.53, "optB88-vdW": -3.35, "RPBE": -0.94, "range": "2.63 eV, 92% of their mean size (0.22 eV without RPBE)", "signs": "agree"}, "clean": {"rev-vdW-DF2": -6.38, "r²SCAN+rVV10": -6.63, "optB88-vdW": -6.23, "RPBE": -4.08}}, "rise_from_the_clean_face_eV": {"rev-vdW-DF2": 2.81, "r²SCAN+rVV10": 3.1, "optB88-vdW": 2.88, "RPBE": 3.14, "range": "0.33 eV, 11% of their mean size (0.29 eV without RPBE)", "signs": "agree"}, "entrance": "PET-MAD pressed the molecule through the layer onto the slab and lifted it off in several ways, and DFT relaxed only the highest point of the lowest one or two, with the height of its centre held and springs that keep its bonds from stretching far, which can raise it. A point whose layer then moved by over 0.8 Å is passed over, so the easiest way in may be lower. It lay 4.5 Å from the slab, and at -0.30 eV against the free molecule in rev-vdW-DF2. So no clear barrier over the gas was seen, but the potential may hide one further in.", "in_rev-vdW-DF2": {"bonded": "Mo to 4 Mo; Br to 2 Mo (×2); Br to 3 Mo; Mo to a spectator's N", "bonded_on_the_clean_face": "Mo to 3 Mo; Br to 3 Mo (×3); Br to 2 Mo", "bonds_to_the_slab_Å": {"Mo1–Mo(s)": [2.68, 2.71, 2.75, 2.9], "Br2–Mo(s)": [2.71, 2.81], "Br3–Mo(s)": [2.75, 2.77, 3.08], "Br5–Mo(s)": [2.7, 2.74]}, "own_bonds_Å": {"Mo1–Br2": 2.64, "Mo1–Br3": 2.67, "Mo1–Br4": 2.51, "Mo1–Br5": 2.84}, "bader_charge_e": -0.58, "bader_charges_e": {"Mo1": 1.08, "Br2": -0.4, "Br3": -0.39, "Br4": -0.47, "Br5": -0.4}, "work_function_eV": {"the_layer_alone": 5.47, "with_it": 5.7}, "wavenumbers_cm-1": "39 54 63 78 99 103 113 121 135 143 146 152 204 224 290", "to_the_nearest_spectators_Å": ["Mo1–N(l) 1.94", "Br5–N(l) 3.02", "Br5–N(l) 3.14"], "structure_Å": "Mo1 0.00 0.00 1.91; Br2 -0.12 -2.62 2.18; Br3 -0.56 2.59 2.26; Br4 0.32 -0.01 4.40; Br5 -2.77 -0.42 2.38; Mo(s) 1.64 -1.18 -0.17; Mo(s) 0.57 1.38 -0.34; Mo(s) -1.06 -1.35 -0.15; Mo(s) -1.95 1.15 0.34; Mo(s) 0.10 -3.72 -0.30; Mo(s) -0.55 3.71 -0.25; Mo(s) -3.66 -1.22 -0.09; N(l) 1.73 0.46 1.16; N(l) -3.54 2.17 1.03; N(l) -3.93 -2.95 0.92"}, "doubts": ["Some of these results are doubtful; see the notes after them."], "notes_on_the_results": {"doubts": ["In rev-vdW-DF2 1 of 8 starts of MoBr4* didn't stay as they were. The lowest of those became MoBr3* + Br*, 0.71 eV above the given state, which may be short-lived.", "On PET-MAD 7 of 56 starts of MoBr4* broke up, so it may split where it reaches the slab, as most of those starts put it in a ready hole in the layer. Its state is only the lowest that stayed whole.", "In rev-vdW-DF2 4 of 6 starts of MoBr4* on the clean face didn't stay as they were. The lowest of those became Mo* + 4 Br*, 1.16 eV below the given state, which may be short-lived.", "On PET-MAD 110 of 112 starts of MoBr4* on the clean face broke up, so it may split as it lands. Its state is only the lowest that stayed whole."]}, "run_times": ["a search for a fragment's layers with the learned potential PET-MAD (86 atoms): 2,232 s on 16 vCPUs (AMD EPYC).", "anneals by molecular dynamics, and relaxations with a learned potential, and not DFT (73 atoms): 90 s on one shared H100.", "relaxations with a learned potential, and not DFT, 2 runs (73 to 78 atoms): 1 to 2 s each on one shared H100.", "rev-vdW-DF2 relaxation of a slab in our DFT code, 13 runs (73 to 78 atoms): 52 to 709 s each on 16 vCPUs (AMD EPYC, Intel Xeon).", "rev-vdW-DF2 single point on a slab in our DFT code, with a search for lower electronic states, 7 runs (73 to 78 atoms): 62 to 417 s each on 16 vCPUs (AMD EPYC, Intel Xeon).", "a search for a fragment's poses with the learned potential PET-MAD (69 atoms): 486 s on 16 vCPUs (AMD EPYC).", "a search for a fragment's poses among spectators with the learned potential PET-MAD (78 atoms): 539 s on 16 vCPUs (Intel Xeon).", "a search for spectators' places around a held fragment with the learned potential PET-MAD (78 atoms): 129 s on 16 vCPUs (AMD EPYC).", "r²SCAN+rVV10 single point on a slab in our DFT code, with a search for lower electronic states, 4 runs (73 to 78 atoms): 245 to 482 s each on 16 vCPUs (AMD EPYC, Intel Xeon).", "optB88-vdW single point on a slab in our DFT code, with a search for lower electronic states, 4 runs (73 to 78 atoms): 66 to 726 s each on 16 vCPUs (AMD EPYC, Intel Xeon).", "RPBE single point on a slab in our DFT code, with a search for lower electronic states, 4 runs (73 to 78 atoms): 38 to 810 s each on 16 vCPUs (AMD EPYC, Intel Xeon).", "rev-vdW-DF2 force constants of an adsorbate by finite differences in our DFT code (78 atoms): 430 s on 16 vCPUs (AMD EPYC).", "rev-vdW-DF2 relaxation with a molecule's height held in our DFT code, with the learned potential PET-MAD choosing the steps, 2 runs (78 atoms): 250 to 449 s each on 16 vCPUs (AMD EPYC)."]}